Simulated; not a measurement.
{"series": "Competing phases: rutile TiO₂ with 1 M for Ti and 1 P for Ti in 8 formula units, in the lowest arrangement found, stress-free", "what_changes": "M", "about": "These values are gathered from the members' own records, and the series may have further members that aren't given here. A pair of members is compared in the methods that have both. The methods disagree on it if two put it in opposite orders, each by more than any stated margin, and it's otherwise too close to tell if one is within that margin. Signs are counted likewise. A percentage is null where the mean size is within the margin. Agreement between methods doesn't show that they're right.", "quantities": [{"quantity": "the anatase phase's energy over the rutile one's, in meV per formula unit", "methods_and_checks": ["DFT in VASP at 0 K, in small ordered cells, from structures that the learned potential PET-MAD proposed. Each functional has its own relaxations, but for HSE06, which is on the r²SCAN+rVV10 structures. Of the checks against measurements that bear on such cells, r²SCAN+rVV10 passed none and missed 1, as the members' records say. A doped cell is one arrangement in one shape of cell, either of which can decide the sign of a change. Every method here puts undoped anatase, brookite and α-PbO₂-type TiO₂ below rutile, though all three are measured to lie above it."], "members": [{"member": "Al", "note": "As the cell repeats, its added P and Al atoms form endless sheets of sites under 4.7 Å apart.", "r²SCAN+rVV10": -1.5, "PBEsol": -47.7, "LDA": -14.5, "HSE06": -82.3}, {"member": "Ga", "r²SCAN+rVV10": -5.4, "PBEsol": -40.8, "LDA": 22.0, "HSE06": -111.8}, {"member": "In", "r²SCAN+rVV10": -29.0, "PBEsol": -74.3, "LDA": -44.5, "HSE06": -112.2}, {"member": "La", "note": "As the cell repeats, its added La and P atoms form endless rows of sites under 4.7 Å apart. The rutile cell is partly rebuilt, since its framework has 3 bonds that the ideal phase lacks. The anatase cell ends in another form in PBEsol than in the LDA, so their values are for different structures, in which some distances differ by about 0.5 Å or more, even at one volume. From some starts the learned potential relaxed the anatase cell into another structure, which it put about 94 meV per formula unit lower, so that cell is probably only metastable. The anatase cell is partly rebuilt, since in r²SCAN+rVV10, PBEsol and the LDA its framework has 2 bonds that the ideal phase lacks.", "r²SCAN+rVV10": -22.7, "PBEsol": -48.1, "LDA": -27.9, "HSE06": -71.9}, {"member": "Sc", "r²SCAN+rVV10": -34.8, "PBEsol": -77.0, "LDA": -49.8, "HSE06": -111.6}, {"member": "Y", "note": "As the cell repeats, its added Y and P atoms form endless rows of sites under 4.7 Å apart. The anatase cell is partly rebuilt, since its framework has 1 bond that the ideal phase lacks.", "r²SCAN+rVV10": -15.8, "PBEsol": -62.1, "LDA": -63.9, "HSE06": -60.2}], "agreement": {"margin": 1.5, "all methods": {"on_each_member's_sign": {"agree": 4, "disagree": 1, "too_close_to_tell": 1}, "on_each_pair's_order": {"agree": 4, "disagree": 8, "too_close_to_tell": 3}}, "PBEsol against r²SCAN+rVV10": {"on_each_member's_sign": {"agree": 5, "disagree": 0, "too_close_to_tell": 1}, "on_each_pair's_order": {"agree": 12, "disagree": 2, "too_close_to_tell": 1}, "mean_difference": -40.1, "mean_absolute_difference_as_percent_of_the_mean_size": 220.5, "mean_absolute_difference_in_changes_between_members_as_percent_of_their_mean_size": 57.3}, "LDA against r²SCAN+rVV10": {"on_each_member's_sign": {"agree": 4, "disagree": 1, "too_close_to_tell": 1}, "on_each_pair's_order": {"agree": 11, "disagree": 4}, "mean_difference": -11.6, "mean_absolute_difference_as_percent_of_the_mean_size": 113.7, "mean_absolute_difference_in_changes_between_members_as_percent_of_their_mean_size": 168.1}, "HSE06 against r²SCAN+rVV10": {"on_each_member's_sign": {"agree": 5, "disagree": 0, "too_close_to_tell": 1}, "on_each_pair's_order": {"agree": 8, "disagree": 4, "too_close_to_tell": 3}, "mean_difference": -73.5, "mean_absolute_difference_as_percent_of_the_mean_size": 403.7, "mean_absolute_difference_in_changes_between_members_as_percent_of_their_mean_size": 170.4}}}, {"quantity": "the α-PbO₂-type phase's energy over the rutile one's, in meV per formula unit", "methods_and_checks": ["DFT in VASP at 0 K, in small ordered cells, from structures that the learned potential PET-MAD proposed. Each functional has its own relaxations, but for HSE06, which is on the r²SCAN+rVV10 structures. Of the checks against measurements that bear on such cells, r²SCAN+rVV10 passed none and missed 1, as the members' records say. A doped cell is one arrangement in one shape of cell, either of which can decide the sign of a change. Every method here puts undoped anatase, brookite and α-PbO₂-type TiO₂ below rutile, though all three are measured to lie above it."], "members": [{"member": "Al", "note": "As the cell repeats, its added P and Al atoms form endless sheets of sites under 4.7 Å apart.", "r²SCAN+rVV10": -16.5, "PBEsol": -29.9, "LDA": -73.1, "HSE06": 28.0}, {"member": "Ga", "note": "The α-PbO₂-type cell ends in another form in r²SCAN+rVV10 than in PBEsol and the LDA, so their values are for different structures, in which some distances differ by about 1.3 Å or more, even at one volume. The α-PbO₂-type cell is partly rebuilt, since in r²SCAN+rVV10 its framework has 1 bond that the ideal phase lacks. ", "r²SCAN+rVV10": -24.0, "PBEsol": -2.5, "LDA": -22.7, "HSE06": -25.0}, {"member": "In", "r²SCAN+rVV10": -81.7, "PBEsol": -48.1, "LDA": -43.9, "HSE06": -64.0}, {"member": "La", "note": "As the cell repeats, its added La and P atoms form endless rows of sites under 4.7 Å apart. The rutile cell is partly rebuilt, since its framework has 3 bonds that the ideal phase lacks. The α-PbO₂-type cell ends in a different form in each functional, so their values are for different structures, in which some distances differ by about 1.2 Å or more, even at one volume. From one start the LDA relaxed the α-PbO₂-type cell into another structure, 49 meV per formula unit lower. From some starts the learned potential relaxed the α-PbO₂-type cell into another structure, which it put about 17 meV per formula unit lower, so that cell is probably only metastable. The α-PbO₂-type cell is partly rebuilt, since in r²SCAN+rVV10 and the LDA its framework has 2 bonds that the ideal phase lacks. The α-PbO₂-type cell is partly rebuilt, since in PBEsol its framework has 3 bonds that the ideal phase lacks. HSE06's energy for the α-PbO₂-type cell isn't for the form that r²SCAN+rVV10 kept, but for another of that functional's relaxed forms, which HSE06 puts 48 meV per formula unit lower. ", "r²SCAN+rVV10": -47.8, "PBEsol": -22.0, "LDA": -57.3, "HSE06": -41.9}, {"member": "Sc", "note": "The α-PbO₂-type cell is partly rebuilt, since its framework has 1 bond that the ideal phase lacks.", "r²SCAN+rVV10": -79.0, "PBEsol": -45.8, "LDA": -45.5, "HSE06": -56.1}, {"member": "Y", "note": "As the cell repeats, its added Y and P atoms form endless rows of sites under 4.7 Å apart. The α-PbO₂-type cell ends in another form in PBEsol than in r²SCAN+rVV10 and the LDA, so their values are for different structures, in which some distances differ by about 1.2 Å or more, even at one volume. The α-PbO₂-type cell is partly rebuilt, since in r²SCAN+rVV10 and the LDA its framework has 2 bonds that the ideal phase lacks. The α-PbO₂-type cell is partly rebuilt, since in PBEsol its framework has 4 bonds that the ideal phase lacks. HSE06's energy for the α-PbO₂-type cell isn't for the form that r²SCAN+rVV10 kept, but for another of that functional's relaxed forms, which HSE06 puts 8 meV per formula unit lower. ", "r²SCAN+rVV10": -66.9, "PBEsol": -52.6, "LDA": -72.0, "HSE06": -39.1}], "agreement": {"margin": 1.5, "all methods": {"on_each_member's_sign": {"agree": 5, "disagree": 1}, "on_each_pair's_order": {"agree": 4, "disagree": 10, "too_close_to_tell": 1}}, "PBEsol against r²SCAN+rVV10": {"on_each_member's_sign": {"agree": 6, "disagree": 0}, "on_each_pair's_order": {"agree": 11, "disagree": 4}, "mean_difference": 19.2, "mean_absolute_difference_as_percent_of_the_mean_size": 44.9, "mean_absolute_difference_in_changes_between_members_as_percent_of_their_mean_size": 58.0}, "LDA against r²SCAN+rVV10": {"on_each_member's_sign": {"agree": 6, "disagree": 0}, "on_each_pair's_order": {"agree": 5, "disagree": 9, "too_close_to_tell": 1}, "mean_difference": 0.233, "mean_absolute_difference_as_percent_of_the_mean_size": 45.5, "mean_absolute_difference_in_changes_between_members_as_percent_of_their_mean_size": 119.1}, "HSE06 against r²SCAN+rVV10": {"on_each_member's_sign": {"agree": 5, "disagree": 1}, "on_each_pair's_order": {"agree": 14, "disagree": 1}, "mean_difference": 19.6, "mean_absolute_difference_as_percent_of_the_mean_size": 37.9, "mean_absolute_difference_in_changes_between_members_as_percent_of_their_mean_size": 58.5}}}]}